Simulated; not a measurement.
{"formula": "Ca3(SeO4)(TeO3)2", "space_group": "P2_1", "property": "spin–orbit splittings at the band edges", "method": {"name": "r²SCAN with spin–orbit coupling", "program": "dft", "known_error": "In our tests on 11 semiconductors with no atom heavier than tellurium, r²SCAN's split-off energies were typically 5% under the measured ones (in Carrier and Wei, arXiv:cond-mat/0403409), while its gaps are usually too narrow, and its spin splittings have had only one test against measurement (Sakano et al., arXiv:1205.3005)."}, "notes": ["The bands, and so the gap, were made self-consistent with spin–orbit coupling, with no atom moved.", "Coordinates of k are in the reciprocal axes of the conventional cell.", "The remaining notes are on the crystal's structure and ground state.", "The gap in r²SCAN is typically 20 to 30% too narrow, by our tests."], "structure": {"cell": {"a": 8.39, "b": 5.62, "c": 11.168, "beta": 108.38}, "sites": [["Ca", "2a", 0.0094, 0, 0.1328], ["Ca", "2a", 0.0405, 0.4331, 0.3934], ["Ca", "2a", 0.3239, 0.4759, 0.1996], ["Te", "2a", 0.2649, 0.9856, 0.952], ["Te", "2a", 0.2945, 0.9595, 0.4346], ["Se", "2a", 0.3498, 0.4757, 0.7196], ["O", "2a", 0.0863, 0.8832, 0.8157], ["O", "2a", 0.123, 0.063, 0.4944], ["O", "2a", 0.1607, 0.2282, 0.0181], ["O", "2a", 0.1787, 0.7299, 0.3176], ["O", "2a", 0.2134, 0.3708, 0.7843], ["O", "2a", 0.2139, 0.753, 0.0541], ["O", "2a", 0.252, 0.5935, 0.5806], ["O", "2a", 0.2411, 0.2015, 0.3126], ["O", "2a", 0.4662, 0.6826, 0.8113], ["O", "2a", 0.4688, 0.2561, 0.6997]], "relaxed_in": "r²SCAN", "starting_structure": "a calculated one from the Open Quantum Materials Database"}, "values": {"r²SCAN_gap_without_the_coupling_eV": 4.27, "r²SCAN_gap_with_the_coupling_eV": 4.26, "valence_top_at": "zone-boundary point k = (0, 0, 0.5)", "conduction_bottom_at": "near k = (0.5, 0.37, 0)", "valence_spin_splitting_meV": 0, "valence_spin_splitting_coefficient_α_eV_Å": "under 0.05", "conduction_spin_splitting_meV": 7}, "ground_state": {"method": "r²SCAN", "program": "dft", "energy_above_hull_meV_per_atom": 21, "magnetic_order": "none"}, "notes_on_the_results": {"notes": ["Without the coupling, neither edge is a threefold level that lies clear of the other bands, so no split-off energy is given.", "Spins at the valence edge: the band's two branches lie within 1 meV of each other. Near the zone-boundary point k = (0, 0, 0.5) they have no splitting that is linear in k, or one with a coefficient under 0.05 eV Å. The fit gives about 0.009, which is too small to be resolved here.", "Spins at the conduction edge: the band's two branches lie 6.6 meV apart. The edge lies 0.140 Å⁻¹ from the zone-boundary point k = (0.5, 0.5, 0), where time reversal makes them meet, and 44 meV lower than the band there. That is more than the splitting, so the edge has been moved by something else, and no linear coefficient describes it."]}, "run_times": {"this_property": ["r²SCAN+SOC single point with band energies (32 atoms, 24 k-points, with a search for the band edges over many further k-points): 2.9 min on 16 vCPUs (AMD EPYC)."]}}